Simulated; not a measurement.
{"formula": "CsSmCdSe3", "space_group": "Cmcm", "property": "the band gap in LAK, TASK, mTASK or HLE17, semilocal stand-ins for a hybrid", "method": {"name": "a meta-GGA made for gaps, starting from the crystal as relaxed in r²SCAN+rVV10", "program": "VASP 6.6.1", "settings": {"functional": "LAK"}, "run_in": "LAK", "in_general": "Each meta-GGA is self-consistent on the ground state's structure and magnetic order, without spin–orbit coupling. In our tests against measured gaps, mean errors for s–p semiconductors and wide-gap insulators were: TASK +0.1 and −0.5 eV, mTASK +0.4 and +0.5, LAK −0.2 and −2.4, HLE17 −0.3 and −1.7, and r²SCAN −0.6 and −2.5. All were low for oxides with empty d shells, and TASK averaged −0.7 in oxides and fluorides. VASP gives the levels, and our own scripts find the band edges. Any check in GPAW calls Libxc through a wrapper of our own for LAK and HLE17, and makes some of its PAW files afresh.", "caveats": ["Our PAW files hold the 4f electrons of Sm in the core, as those of a trivalent ion, so its 4f moments and levels are left out unless a method treats that shell by name."]}, "values": {"band_gap_in_LAK_in_eV": 2.75, "excess_of_the_least_direct_gap_over_the_band_gap_in_LAK_in_eV": 0.11}, "structure": {"cell": {"a": 4.306, "b": 15.795, "c": 11.225}, "sites": [["Cs", "4c", 0, 0.2572, 0.25], ["Sm", "4a", 0, 0, 0], ["Cd", "4c", 0, 0.5419, 0.25], ["Se", "4c", 0, 0.9399, 0.25], ["Se", "8f", 0, 0.3771, 0.5483]], "relaxed_in": "r²SCAN+rVV10", "starting_structure": "a measured one from the Crystallography Open Database"}, "notes_on_the_results": {"notes": ["Band gap in LAK, by VASP, on the structure that r²SCAN+rVV10 gave: 2.75 eV, indirect, from Γ to the zone-boundary point k = (0, 1, 0). The least direct gap is 2.86 eV, at the zone-boundary point k = (0, 1, 0). Here k is in the reciprocal axes of the conventional cell.", "Band gap in r²SCAN+rVV10 itself, by our DFT code in the ground state: 2.56 eV, direct, at Γ."]}, "run_times": {"this_calculation": ["VASP, LAK ground state and band-edge search (12 atoms, 24 k-points): 6.1 min on 16 vCPUs (Intel Xeon)."]}}